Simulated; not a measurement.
{"formula": "Tl3Pb2US6", "space_group": "C2/m", "property": "electric field gradients and quadrupole couplings", "method": {"name": "r²SCAN+rVV10", "program": "dft", "known_error": "In our tests on 74 crystals, none a known magnet or with a U, 83 quadrupole couplings lay typically 10% from the measured ones, but small ones can be far off, and in four salts with nearly degenerate d orbitals Fe's Mössbauer splittings were mostly 1.6 to 3 times too large."}, "notes": ["The gradients are for atoms at rest. Vzz is the tensor's principal value of largest size. A coupling is the size of eQVzz/h, for the isotope's tabulated quadrupole moment Q (Stone, IAEA, INDC(NDS)-0833, 2021). A site's number counts its element's sites in the structure's order.", "Spin–orbit coupling is left out, which can move the gradients at and beside Tl, Pb and U. In our tests it moved some heavy elements' by next to nothing, and Bi's in Bi₂Se₃ by over half.", "We haven't compared a gradient at Tl1, Tl2 and Pb with measurement, so the known error doesn't cover it.", "The gradients are those of the magnetic state, whose order, uneven filling of the orbitals or slight distortion can give a site a gradient or an asymmetry that the structure's symmetry forbids. Where it makes a site's atoms differ, the largest is given. An NQR line leaves out the hyperfine field of that order, which would split it.", "The remaining notes are on the crystal's structure and ground state.", "A partly filled 5f shell has several states in r²SCAN, and a calculation can end in one that is up to 0.1 eV per atom above the lowest, with another gap and another ranking of the magnetic orders.", "The ground state's moments on uranium are the spins alone, without the orbital moments that spin–orbit coupling brings. The real moments on uranium, and their order, may be quite different, or they may vanish.", "r²SCAN puts the filled 5f levels of uranium too high and the empty ones too low, so the real gap may be much wider than r²SCAN's.", "With spin–orbit coupling a gap in r²SCAN+rVV10 is usually too narrow, so it needn't be nearer the real one than the gap without.", "r²SCAN+rVV10 can choose the wrong magnetic order, or give one to a crystal that really has none."], "caution": "Some of these results are doubtful; see the notes after them.", "structure": {"cell": {"a": 7.268, "b": 12.421, "c": 7.608, "beta": 107.89}, "sites": [["Tl", "2a", 0, 0, 0], ["Tl", "4g", 0, 0.328, 0], ["Pb", "4h", 0, 0.166, 0.5], ["U", "2d", 0, 0.5, 0.5], ["S", "4i", 0.2751, 0, 0.7179], ["S", "8j", 0.2175, 0.3498, 0.7047]], "relaxed_in": "r²SCAN+rVV10", "starting_structure": "a calculated one from the Alexandria database"}, "values": {"sites": {"Tl1": {"Vzz_1e21_V_per_m2": 10.9, "asymmetry": 0.92}, "Tl2": {"Vzz_1e21_V_per_m2": -6.7, "asymmetry": 0.15}, "Pb": {"Vzz_1e21_V_per_m2": -2.62, "asymmetry": 0.57}, "U": {"Vzz_1e21_V_per_m2": null}, "S1": {"Vzz_1e21_V_per_m2": -2.44, "asymmetry": 0.35, "Vzz_axis": "towards a neighbouring U", "isotope": "33S", "quadrupole_coupling_size_MHz": 4.1, "highest_NQR_line_MHz": 2.09}, "S2": {"Vzz_1e21_V_per_m2": -2.8, "asymmetry": 0.08, "Vzz_axis": "towards a neighbouring U", "isotope": "33S", "quadrupole_coupling_size_MHz": 4.7, "highest_NQR_line_MHz": 2.35}}}, "ground_state": {"method": "r²SCAN+rVV10", "program": "dft", "energy_above_hull_meV_per_atom": 0, "magnetic_order": "antiferromagnetic"}, "notes_on_the_results": {"notes": ["In 10²¹ V/m², Vzz comes out as +4.89 (asymmetry 0.80) at U. That isn't given as a value, since the f shell may be partly filled, and this calculation can't be relied on for which of its orbitals are filled.", "By Löwdin's projections, S1's p orbital along the axis of Vzz holds 1.53 electrons, and the two across it 1.52 each on average; S2's p orbital along the axis of Vzz holds 1.52 electrons, and the two across it 1.51 each on average. These counts move charge from anions to cations, so they compare only between sites with like neighbours, and to about 0.03 electron. In our tests an imbalance of under 0.2 electron followed the gradient poorly.", "Where the asymmetry is near 1, Vzz's sign and axis say little."]}, "run_times": {"this_property": ["r²SCAN+rVV10 single point with electric field gradients (24 atoms, 60 k-points, spin-polarised): 74 s on 16 vCPUs (Intel Xeon).", "r²SCAN+rVV10 single point (24 atoms, 60 k-points, spin-polarised): 2.9 min on 16 vCPUs (Intel Xeon).", "Together these used 66 vCPU-minutes."]}}